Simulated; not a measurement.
{"formula": "FePdF6", "space_group": "R-3", "property": "infrared spectrum", "method": {"name": "r²SCAN+U (U = 2.5 eV on Fe), from the harmonic vibrations at Γ and the Born charges, with those charges from Berry phases, and with the electronic permittivity in HSE06", "program": "dft", "known_error": "In our tests of r²SCAN on 200 measured infrared and Raman lines of 41 crystals, half of the frequencies were within 1.6% and nine in ten within 7%, soft ones worst, but no intensity was compared with a measurement; none of those tests was on a magnet."}, "notes": ["In our tests HSE06's electronic permittivity was 5% below the measured one in MnO, and 7 to 25% below PBEsol+U's in four oxides.", "By symmetry, the optical modes are 3Ag + 3Eg, seen in Raman spectra alone; and 4Au + 4Eu, seen in infrared spectra alone.", "Only a few kinds of bond are examined in naming a mode's motion, so it may also stretch others.", "The magnetic order has less symmetry than the atoms, and the modes are averaged over its domains, so any splitting that it causes is left out.", "The lines are at their harmonic, transverse frequencies. Stability away from Γ wasn't calculated. Intensities are areas, averaged over directions and for a mole of the formula as it's written. A relative one has the largest as 100, and is null where symmetry forbids the line. Brackets give the direction of the field that is absorbed. Only the main shares of the kinetic energy are given.", "The remaining notes are on the crystal's structure and ground state.", "r²SCAN+U can choose the wrong magnetic order, or give one to a crystal that really has none."], "caution": "The crystal's structure or ground state is in some doubt; see the notes after the results.", "structure": {"cell": {"a": 5.029, "c": 13.822}, "sites": [["Fe", "3a", 0, 0, 0], ["Pd", "3b", 0, 0, 0.5], ["F", "18f", 0.0077, 0.3644, 0.7478]], "relaxed_in": "r²SCAN+U (U = 2.5 eV on Fe)", "starting_structure": "a calculated one, made by putting other elements into a structure from the Materials Project or the Crystallography Open Database and relaxing it with the learned potential PET-OMat"}, "values": {"infrared_active_lines": 8, "strongest_line_cm-1": 504, "its_intensity_km_per_mol": 1525, "total_intensity_km_per_mol": 3372, "highest_polar_longitudinal_frequency_cm-1": 646, "lines": [{"frequency_cm-1": 140, "symmetry": "Eg", "relative_intensity": null, "raman_active": true, "kinetic_energy": "F 100%"}, {"frequency_cm-1": 182, "symmetry": "Eu (⊥ c)", "relative_intensity": 3, "raman_active": false, "kinetic_energy": "F 95%"}, {"frequency_cm-1": 216, "symmetry": "Au (∥ c)", "relative_intensity": 2, "raman_active": false, "kinetic_energy": "F 63%, Fe 22%, Pd 15%"}, {"frequency_cm-1": 219, "symmetry": "Eu (⊥ c)", "relative_intensity": 11, "raman_active": false, "kinetic_energy": "Fe 39%, F 35%, Pd 26%"}, {"frequency_cm-1": 224, "symmetry": "Au (∥ c)", "relative_intensity": 11, "raman_active": false, "kinetic_energy": "F 75%"}, {"frequency_cm-1": 240, "symmetry": "Ag", "relative_intensity": null, "raman_active": true, "kinetic_energy": "F 100%"}, {"frequency_cm-1": 255, "symmetry": "Ag", "relative_intensity": null, "raman_active": true, "kinetic_energy": "F 100%"}, {"frequency_cm-1": 288, "symmetry": "Eg", "relative_intensity": null, "raman_active": true, "kinetic_energy": "F 100%"}, {"frequency_cm-1": 370, "symmetry": "Eu (⊥ c)", "relative_intensity": 24, "raman_active": false, "kinetic_energy": "F 44%, Fe 33%, Pd 23%"}, {"frequency_cm-1": 376, "symmetry": "Au (∥ c)", "relative_intensity": 3, "raman_active": false, "kinetic_energy": "F 39%, Fe 37%, Pd 24%"}, {"frequency_cm-1": 390, "symmetry": "Eg", "relative_intensity": null, "raman_active": true, "kinetic_energy": "F 100%", "motion": "stretches Pd–F and Fe–F"}, {"frequency_cm-1": 497, "symmetry": "Au (∥ c)", "relative_intensity": 68, "raman_active": false, "kinetic_energy": "F 83%", "motion": "stretches Pd–F and Fe–F"}, {"frequency_cm-1": 504, "symmetry": "Eu (⊥ c)", "relative_intensity": 100, "raman_active": false, "kinetic_energy": "F 85%", "motion": "stretches Pd–F and Fe–F"}, {"frequency_cm-1": 577, "symmetry": "Ag", "relative_intensity": null, "raman_active": true, "kinetic_energy": "F 100%", "motion": "stretches Pd–F and Fe–F"}]}, "ground_state": {"method": "r²SCAN+U", "program": "dft", "energy_above_hull_meV_per_atom": 45, "magnetic_order": "ferrimagnetic", "kind_of_order_is_decided_in_this_method": false}, "notes_on_the_results": {"notes": ["The Born charges, as means over directions and each element's atoms, are 4.23 for Fe, 3.05 for Pd and −1.21 for F. A line's dipole needn't follow from the mean Born charges, since their principal values run from −2.51 to −0.51 for F.", "The remaining notes are on the crystal's structure and ground state.", "The magnetic order is undecided, since the states that were compared may fill their orbitals differently.", "A distortion to a lower symmetry strains the crystal by up to 2.6% and shifts atoms by up to 0.08 Å, which is averaged out in the structure that is given.", "The crystal has moments on Pd, which has no U, and in our tests on such compounds the gap in r²SCAN+U was typically a third of HSE06's."]}, "run_times": {"this_property": ["r²SCAN+U finite-difference Γ-point phonons with their ground state (8 atoms, 432 k-points, spin-polarised): 7.8 min on 16 vCPUs (Intel Xeon).", "r²SCAN+U single point with Berry-phase polarisation, 25 runs (8 atoms, 448 k-points, spin-polarised): 16 to 40 s each on 16 vCPUs (Intel Xeon), summing to 10 min.", "HSE06 single point (8 atoms, 100 k-points, spin-polarised): 29 s on 16 vCPUs (Intel Xeon).", "HSE06 DFPT permittivity and Born charges with their ground state (8 atoms, 100 k-points, further k-points of its own for the field's response, spin-polarised): 4.2 min on 32 vCPUs (Intel Xeon).", "Together these used 7.1 vCPU-hours."]}}